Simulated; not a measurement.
{"formula": "Ag2Nb(S2)(P2S6)", "space_group": "Pnma", "property": "the band gap in LAK, TASK, mTASK or HLE17, semilocal stand-ins for a hybrid", "method": {"name": "a meta-GGA made for gaps, starting from the crystal as relaxed in r²SCAN", "program": "VASP 6.6.1", "settings": {"functional": "TASK"}, "run_in": "TASK", "in_general": "Each meta-GGA is self-consistent on the ground state's structure and magnetic order, without spin–orbit coupling. Against measured gaps, our mean signed errors for s–p semiconductors and for insulators over 4.5 eV were: TASK +0.1 and −0.5 eV, mTASK +0.4 and +0.5, LAK −0.2 and −2.4, HLE17 −0.3 and −1.7, and r²SCAN −0.6 and −2.5. All were low for oxides with empty d shells, and TASK averaged −0.7 in oxides and fluorides. VASP gives the levels, and our own scripts find the band edges. Any check in GPAW calls Libxc through a wrapper of our own for LAK and HLE17, and makes some of its PAW files afresh."}, "structure": {"cell": {"a": 12.395, "b": 26.633, "c": 6.813}, "sites": [["Ag", "8d", 0.0819, 0.0552, -0.0039], ["Ag", "8d", 0.1559, 0.0395, 0.5436], ["Nb", "8d", 0.1385, 0.696, 0.9753], ["P", "8d", 0.1128, 0.6064, 0.3172], ["P", "8d", 0.1646, 0.6073, 0.6352], ["S", "4c", 0.0268, 0.25, 0.049], ["S", "4c", 0.1963, 0.25, 0.5051], ["S", "4c", 0.2911, 0.25, 0.7453], ["S", "4c", 0.4335, 0.25, 0.2084], ["S", "8d", 0.0136, 0.6644, 0.2591], ["S", "8d", 0.0284, 0.6215, 0.7892], ["S", "8d", 0.0373, 0.538, 0.2902], ["S", "8d", 0.2469, 0.541, 0.6813], ["S", "8d", 0.2373, 0.166, 0.1872], ["S", "8d", 0.2475, 0.6206, 0.1576]], "relaxed_in": "r²SCAN", "starting_structure": "a measured one from the Crystallography Open Database"}, "values": {"band_gap_in_TASK_in_eV": 2.21, "excess_of_the_least_direct_gap_over_the_band_gap_in_TASK_in_eV": 0}, "notes_on_the_results": {"notes": ["Band gap in TASK, by VASP, on the structure that r²SCAN gave: 2.21 eV, direct, at Γ.", "Band gap in r²SCAN itself, by our DFT code in the ground state: 1.91 eV, indirect, from Γ to a point near k = (0, 0, 0.17). Here k is in the reciprocal axes of the conventional cell."]}, "run_times": {"this_calculation": ["VASP, TASK ground state and band-edge search (104 atoms, 6 k-points): 5.2 h on 60 vCPUs (AMD EPYC)."]}}